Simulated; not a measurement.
{"formula": "Cu2CoBr6", "space_group": "Ibam", "property": "electric field gradients and quadrupole couplings", "method": {"name": "r²SCAN+U+rVV10 (U = 3 eV on Cu and 2.3 eV on Co)", "program": "dft", "known_error": "In our tests on 74 crystals, none a known magnet or with a U, 83 quadrupole couplings lay typically 10% from the measured ones, but small ones can be far off, and in four salts with nearly degenerate d orbitals Fe's Mössbauer splittings were mostly 1.6 to 3 times too large."}, "notes": ["The gradients are for atoms at rest. Vzz is the tensor's principal value of largest size. A coupling is the size of eQVzz/h, for the isotope's tabulated quadrupole moment Q (Stone, IAEA, INDC(NDS)-0833, 2021). A site's number counts its element's sites in the structure's order.", "The remaining notes are on the crystal's structure and ground state.", "In our tests on five chlorides and bromides, the gap in r²SCAN with a U was up to 1.5 eV too narrow.", "r²SCAN+U+rVV10 can choose the wrong magnetic order, or give one to a crystal that really has none.", "Where Cu is beyond divalent, the gap and the moments can be false: r²SCAN with a U gave both to LaCuO₃, whose films are paramagnetic metals (Wang et al., arXiv:2504.07369, 2025)."], "caution": "Some of these results are doubtful; see the notes after them.", "values": {"sites": {"Cu": {"Vzz_1e21_V_per_m2": -11.5, "asymmetry": 0.49, "Vzz_axis": "at 66° to its shortest bond (to Br)", "isotope": "63Cu", "quadrupole_coupling_size_MHz": 61.2, "highest_NQR_line_MHz": 31.8}, "Co": {"Vzz_1e21_V_per_m2": 4.02, "asymmetry": 0.11, "isotope": "59Co", "quadrupole_coupling_size_MHz": 40.8, "highest_NQR_line_MHz": 8.74}, "Br1": {"Vzz_1e21_V_per_m2": -33.3, "asymmetry": 0.22, "isotope": "79Br", "quadrupole_coupling_size_MHz": 249, "highest_NQR_line_MHz": 125}, "Br2": {"Vzz_1e21_V_per_m2": 24.6, "asymmetry": 0.97, "isotope": "79Br", "quadrupole_coupling_size_MHz": 184, "highest_NQR_line_MHz": 105}}}, "structure": {"cell": {"a": 6.237, "b": 11.953, "c": 13.101}, "sites": [["Cu", "8j", 0.1478, 0.1774, 0], ["Co", "4a", 0, 0, 0.25], ["Br", "8j", 0.2244, 0.8678, 0], ["Br", "16k", 0.2446, 0.3766, 0.3337]], "relaxed_in": "r²SCAN+U+rVV10 (U = 3 eV on Cu and 2.3 eV on Co)", "starting_structure": "a calculated one from the Alexandria database"}, "ground_state": {"method": "r²SCAN+U+rVV10", "program": "dft", "energy_above_hull_meV_per_atom": 103, "magnetic_order": "antiferromagnetic"}, "notes_on_the_results": {"notes": ["By Löwdin's projections, Cu's d orbitals hold 9.54 electrons, and dxy + dx²−y² − (dxz + dyz)/2 − dz² is −0.39, with z along the axis of Vzz. These counts move charge from anions to cations, so they compare only between sites with like neighbours, and to about 0.03 electron. A positive imbalance makes Vzz more positive, but uneven p orbitals, which aren't counted, often outweigh it.", "The gradients are those of the magnetic state, whose order, uneven filling of the orbitals or slight distortion can give a site a gradient or an asymmetry that the structure's symmetry forbids. Where it makes a site's atoms differ, the largest is given. Vzz runs from −23.8 to +24.6 at Br2. An NQR line leaves out the hyperfine field of that order, which would split it.", "Where the asymmetry is near 1, Vzz's sign and axis say little.", "The remaining notes are on the crystal's structure and ground state.", "The crystal's relaxation began in space group C2/c with 18 atoms in the primitive cell, and ended within 0.03 Å of the higher symmetry of space group Ibam.", "Started from a learned potential's guess instead, DFT relaxes the crystal into another form, with space group C2/c and 26.90 Å³ per atom, which is 15 meV per atom lower, and which the energy above the hull doesn't count.", "In its magnetic order, a distortion shifts atoms by up to 0.01 Å, which is averaged out in the structure that is given.", "The electrons with a U may settle in several states, and this is the lowest that a search found in this cell."]}, "run_times": {"this_property": ["r²SCAN+U+rVV10 single point with electric field gradients (36 atoms, 48 k-points, spin-polarised): 3.1 min on 16 vCPUs (Intel Xeon).", "r²SCAN+U+rVV10 single point (36 atoms, 48 k-points, spin-polarised): 2.6 min on 16 vCPUs (AMD EPYC).", "Together these used 90 vCPU-minutes."]}}